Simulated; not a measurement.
{"material": "rutile TiO₂ with 1 Bi for Ti and 1 interstitial H in 8 formula units, in the lowest arrangement found, stress-free", "wanted": "its energy against competing phases", "series": ["rutile TiO₂ with 1 M for Ti and 1 interstitial H in 8 formula units, in the lowest arrangement found, stress-free: M changes", "rutile TiO₂ with n times 1 Bi for Ti and 1 interstitial H, in the lowest arrangement found, stress-free: the share changes", "rutile TiO₂ with 1 Bi for Ti in 8 formula units, made neutral, in the lowest arrangement found, stress-free: what makes it neutral changes"], "method": "Plane-wave PAW DFT in VASP 6.6.1 (a patched build, r10), at 0 K and without spin, in a neutral periodic cell, Ti₇BiHO₁₆. It has a cutoff of 600 eV, mostly the GW potentials, a correction for Pulay stress, and 16 k-points, moved a quarter of a step off Γ. The learned potential PET-MAD relaxed all 5 distinct arrangements of the added and missing atoms. It then searched for distortions from 184 shaken starts, and PBEsol relaxed its lowest 4 minima and went on from the lowest. The arrangements had two searches, of which the second and longer favoured symmetric ones, and replaced the first only if PBEsol put it 3 meV per formula unit lower. Each functional relaxed the atoms and the lattice itself, and went on downhill wherever a vibration at Γ was unstable, alone or with a strain, whose stiffness was taken from the learned potential. So only distortions with this cell's period were tried. Each other phase has its own search and relaxations, in a cell and on a k-mesh of its own. HSE06's energies are for the r²SCAN+rVV10 structures, as PBEsol's on a fine k-mesh plus the hybrid's change from it on a coarse one.", "definitions": "A formula unit is that of the undoped host, TiO₂, with its share of any added or missing atoms. Energies have no zero-point or thermal part, and no surfaces. A cell's framework is the bonds of the cations on Ti's sites, up to 1.3 times each one's mean length. The cell counts as its phase while it keeps most of the ideal framework's bonds, gains few others, and keeps roughly its shape, so it may be tilted, distorted, or rebuilt around a dopant. Coordinations are Hoppe's effective ones.", "known_errors": ["Against measurements, where the first method is judged by marks that were set beforehand.", "The enthalpy from undoped rutile to anatase, brookite and α-PbO₂-type TiO₂, in r²SCAN+rVV10, PBEsol, the LDA and HSE06: 3 changes are off by 169%, 287%, 240% and 305% of their mean size (mark 50%); the sign is right in 0, 0, 0 and 0 of 3 (mark 100%). That misses.", "Every method here puts undoped anatase, brookite and α-PbO₂-type TiO₂ below rutile, though all three are measured to lie above it.", "In four cases, finer k-meshes moved these energies by up to 1.5 meV per formula unit (6% of that difference), and HSE06's by up to 4 meV (1% of that one).", "A doped cell is one arrangement, and not an average over them. So the arrangement, and the cell's shape, can decide the sign of a change, and of a trend with the share.", "The learned potential slightly favours polar forms. Of the first 135 cells that were searched again from another seed, two ended lower, by 1 and 4 meV per formula unit. "], "the anatase phase's energy over the rutile one's, in meV per formula unit": {"r²SCAN+rVV10": -6.1, "PBEsol": -47.5, "LDA": -35.1, "HSE06": -75.0, "methods_agree_on_the_sign": "yes"}, "changes": {"from": "rutile TiO₂, stress-free", "the anatase phase's energy over the rutile one's, in meV per formula unit": {"r²SCAN+rVV10": -1.8, "PBEsol": 15.3, "LDA": -0.5, "HSE06": 16.3, "methods_agree_on_the_sign": "no"}}, "each_phase_in_r²SCAN+rVV10": {"rutile": {"space_group": "P1", "a_b_c_A": [4.814, 4.681, 3.037], "volume_per_formula_unit_A3": 34.13, "mean_bond_A_and_coordination": {"Ti": [1.932, 5.3], "Bi": [2.275, 6.0], "H": [0.978, 1.0]}, "framework's_bonds": {"ideal": 48, "lost": 2, "new": 0}, "largest_shift_from_an_ideal_site_A": 0.38, "HSE06_gap_eV": 2.79}, "anatase": {"space_group": "P1", "a_b_c_A": [3.757, 3.758, 10.346], "volume_per_formula_unit_A3": 36.51, "mean_bond_A_and_coordination": {"Ti": [1.94, 5.7], "Bi": [2.3, 5.7], "H": [0.976, 1.0]}, "framework's_bonds": {"ideal": 48, "lost": 1, "new": 0}, "largest_shift_from_an_ideal_site_A": 0.89, "HSE06_gap_eV": 2.99}}, "run_times": ["a search with the learned potential PET-MAD, 2 runs (25 atoms): 166 s each on 16 vCPUs (AMD EPYC).", "a search with the learned potential PET-MAD, 2 runs (25 atoms): 217 to 295 s each on 32 vCPUs (AMD EPYC).", "PBEsol relaxation in VASP, 10 runs (25 atoms): 182 to 501 s each on 16 vCPUs (AMD EPYC, Intel Xeon).", "PBEsol forces on displaced atoms in VASP, 18 runs (25 atoms): 849 to 1,902 s each on 16 vCPUs (AMD EPYC, Intel Xeon).", "r²SCAN+rVV10 relaxation in VASP, 4 runs (25 atoms): 655 to 1,463 s each on 16 vCPUs (AMD EPYC, Intel Xeon).", "PBEsol permittivity and Born charges by perturbation theory in VASP, 3 runs (25 atoms): 945 to 1,256 s each on 16 vCPUs (AMD EPYC).", "r²SCAN+rVV10 forces on displaced atoms in VASP, 16 runs (25 atoms): 499 to 1,584 s each on 16 vCPUs (AMD EPYC, Intel Xeon).", "r²SCAN+rVV10 relaxation under constant forces in VASP, 2 runs (25 atoms): 1,570 to 2,162 s each on 16 vCPUs (AMD EPYC).", "r²SCAN+rVV10 levels on a fine mesh in VASP (25 atoms): 633 s on 16 vCPUs (AMD EPYC).", "PBEsol relaxation under constant forces in VASP, 2 runs (25 atoms): 263 to 563 s each on 16 vCPUs (AMD EPYC, Intel Xeon).", "PBEsol levels on a fine mesh in VASP, 3 runs (25 atoms): 279 to 290 s each on 16 vCPUs (AMD EPYC).", "LDA relaxation in VASP, 2 runs (25 atoms): 357 to 667 s each on 16 vCPUs (AMD EPYC).", "LDA forces on displaced atoms in VASP, 8 runs (25 atoms): 172 to 966 s each on 16 vCPUs (AMD EPYC, Intel Xeon).", "LDA permittivity and Born charges by perturbation theory in VASP (25 atoms): 1,091 s on 16 vCPUs (AMD EPYC).", "LDA relaxation under constant forces in VASP, 2 runs (25 atoms): 286 to 482 s each on 16 vCPUs (AMD EPYC).", "LDA levels on a fine mesh in VASP (25 atoms): 254 s on 16 vCPUs (AMD EPYC).", "HSE06 single point in VASP, 2 runs (25 atoms): 677 to 812 s each on 32 vCPUs (Intel Xeon).", "dielectric-dependent hybrid single point in VASP (25 atoms): 625 s on 32 vCPUs (AMD EPYC)."]}